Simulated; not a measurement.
{"formula": "LaTiO3", "space_group": "Pnma", "property": "shifts of the vibrations at Γ with pressure", "method": {"name": "harmonic modes at Γ, from force constants by displacements in r²SCAN+U, in cells with 2% less and more volume, with the shape and atoms relaxed, in the same magnetic order", "program": "The DFT code, with our own scripts for the modes and their slopes", "known_error": "We haven't tested a magnet's slopes against measurement, but in 14 insulators without moments, half of 62 measured slopes, all under 10 cm⁻¹ per GPa, were met within 0.4."}, "notes": ["A Grüneisen parameter is −d ln ν/d ln V, and a slope is that times the frequency over the bulk modulus, both at zero pressure and 0 K.", "In our tests, two codes' Grüneisen parameters differed by up to 0.15 for lines above 170 cm⁻¹, and mostly by up to 0.4 for those from 90 to 150, and none under 90 was compared. For a line near 90 cm⁻¹ that pressure softens fast, they were −5.9 and −4.4.", "Polar modes are taken at their transverse frequencies.", "The remaining notes are on the crystal's structure and ground state.", "r²SCAN+U can choose the wrong magnetic order, or give one to a crystal that really has none.", "A U can give moments to a compound with one d electron that really has none, as it does the metal SrVO₃, and VO₂, whose ions really pair."], "caution": "The crystal's structure or ground state is in some doubt; see the notes after the results.", "structure": {"cell": {"a": 5.637, "b": 7.963, "c": 5.621}, "sites": [["La", "4c", 0.0517, 0.25, 0.4922], ["Ti", "4a", 0, 0, 0], ["O", "4c", 0.4907, 0.25, 0.585], ["O", "8d", 0.1999, 0.5424, 0.7093]], "relaxed_in": "r²SCAN+U (U = 1.4 eV on Ti)", "starting_structure": "a measured one from the Crystallography Open Database"}, "values": {"highest_mode_slope_cm-1_per_GPa": 5.6, "highest_mode_gruneisen_parameter": 1.41, "least_gruneisen_parameter_of_modes_from_50_cm-1": -0.51, "modes": [{"frequency_cm-1": 92, "symmetry": "Au", "allowed_in": "neither Raman nor infrared", "gruneisen_parameter": 1.6, "slope_cm-1_per_GPa": 0.9, "kinetic_energy_and_motion": "La 97%"}, {"frequency_cm-1": 95, "symmetry": "Ag", "allowed_in": "Raman", "gruneisen_parameter": 0.7, "slope_cm-1_per_GPa": 0.4, "kinetic_energy_and_motion": "La 97%"}, {"frequency_cm-1": 103, "symmetry": "B2g", "allowed_in": "Raman", "gruneisen_parameter": 0.9, "slope_cm-1_per_GPa": 0.6, "kinetic_energy_and_motion": "La 98%"}, {"frequency_cm-1": 114, "symmetry": "B1u", "allowed_in": "infrared", "gruneisen_parameter": 1.5, "slope_cm-1_per_GPa": 1.1, "kinetic_energy_and_motion": "La 87%"}, {"frequency_cm-1": 118, "symmetry": "B3u", "allowed_in": "infrared", "gruneisen_parameter": 1.6, "slope_cm-1_per_GPa": 1.2, "kinetic_energy_and_motion": "La 85%"}, {"frequency_cm-1": 130, "symmetry": "B3g", "allowed_in": "Raman", "gruneisen_parameter": 2.9, "slope_cm-1_per_GPa": 2.2, "kinetic_energy_and_motion": "La 97%"}, {"frequency_cm-1": 131, "symmetry": "Ag", "allowed_in": "Raman", "gruneisen_parameter": 2.1, "slope_cm-1_per_GPa": 1.7, "kinetic_energy_and_motion": "La 83%, O 17%"}, {"frequency_cm-1": 140, "symmetry": "B1g", "allowed_in": "Raman", "gruneisen_parameter": 4.4, "slope_cm-1_per_GPa": 3.7, "kinetic_energy_and_motion": "La 90%"}, {"frequency_cm-1": 142, "symmetry": "B2g", "allowed_in": "Raman", "gruneisen_parameter": 1.1, "slope_cm-1_per_GPa": 1.0, "kinetic_energy_and_motion": "La 100%"}, {"frequency_cm-1": 158, "symmetry": "B2u", "allowed_in": "infrared", "gruneisen_parameter": 2.3, "slope_cm-1_per_GPa": 2.2, "kinetic_energy_and_motion": "O 45%, La 34%, Ti 22%"}, {"frequency_cm-1": 169, "symmetry": "B3u", "allowed_in": "infrared", "gruneisen_parameter": 1.4, "slope_cm-1_per_GPa": 1.4, "kinetic_energy_and_motion": "La 41%, O 30%, Ti 29%"}, {"frequency_cm-1": 170, "symmetry": "B1u", "allowed_in": "infrared", "gruneisen_parameter": 1.98, "slope_cm-1_per_GPa": 2.0, "kinetic_energy_and_motion": "La 39%, O 35%, Ti 26%"}, {"frequency_cm-1": 174, "symmetry": "Au", "allowed_in": "neither Raman nor infrared", "gruneisen_parameter": 0.96, "slope_cm-1_per_GPa": 1.0, "kinetic_energy_and_motion": "Ti 52%, O 47%"}, {"frequency_cm-1": 185, "symmetry": "B2u", "allowed_in": "infrared", "gruneisen_parameter": 1.37, "slope_cm-1_per_GPa": 1.5, "kinetic_energy_and_motion": "Ti 59%, O 37%"}, {"frequency_cm-1": 185, "symmetry": "B1g", "allowed_in": "Raman", "gruneisen_parameter": 0.18, "slope_cm-1_per_GPa": 0.2, "kinetic_energy_and_motion": "O 95%"}, {"frequency_cm-1": 195, "symmetry": "Ag", "allowed_in": "Raman", "gruneisen_parameter": 0.75, "slope_cm-1_per_GPa": 0.9, "kinetic_energy_and_motion": "O 82%, La 18%"}, {"frequency_cm-1": 195, "symmetry": "B2g", "allowed_in": "Raman", "gruneisen_parameter": -0.51, "slope_cm-1_per_GPa": -0.6, "kinetic_energy_and_motion": "O 100%"}, {"frequency_cm-1": 238, "symmetry": "B3u", "allowed_in": "infrared", "gruneisen_parameter": 1.38, "slope_cm-1_per_GPa": 2.0, "kinetic_energy_and_motion": "O 74%, Ti 24%"}, {"frequency_cm-1": 240, "symmetry": "Au", "allowed_in": "neither Raman nor infrared", "gruneisen_parameter": 0.52, "slope_cm-1_per_GPa": 0.8, "kinetic_energy_and_motion": "Ti 88%"}, {"frequency_cm-1": 252, "symmetry": "Ag", "allowed_in": "Raman", "gruneisen_parameter": 0.71, "slope_cm-1_per_GPa": 1.1, "kinetic_energy_and_motion": "O 100%"}, {"frequency_cm-1": 252, "symmetry": "B1u", "allowed_in": "infrared", "gruneisen_parameter": 1.28, "slope_cm-1_per_GPa": 1.9, "kinetic_energy_and_motion": "O 67%, Ti 28%"}, {"frequency_cm-1": 278, "symmetry": "Au", "allowed_in": "neither Raman nor infrared", "gruneisen_parameter": 1.67, "slope_cm-1_per_GPa": 2.8, "kinetic_energy_and_motion": "O 88%"}, {"frequency_cm-1": 288, "symmetry": "B1g", "allowed_in": "Raman", "gruneisen_parameter": 2.65, "slope_cm-1_per_GPa": 4.6, "kinetic_energy_and_motion": "O 100%"}, {"frequency_cm-1": 291, "symmetry": "B3g", "allowed_in": "Raman", "gruneisen_parameter": 5.73, "slope_cm-1_per_GPa": 10.1, "kinetic_energy_and_motion": "O 99%; stretches Ti–O"}, {"frequency_cm-1": 294, "symmetry": "B3g", "allowed_in": "Raman", "gruneisen_parameter": 1.2, "slope_cm-1_per_GPa": 2.1, "kinetic_energy_and_motion": "O 98%"}, {"frequency_cm-1": 296, "symmetry": "B2g", "allowed_in": "Raman", "gruneisen_parameter": 1.79, "slope_cm-1_per_GPa": 3.2, "kinetic_energy_and_motion": "O 99%"}, {"frequency_cm-1": 297, "symmetry": "B2u", "allowed_in": "infrared", "gruneisen_parameter": 0.48, "slope_cm-1_per_GPa": 0.9, "kinetic_energy_and_motion": "O 54%, Ti 43%"}, {"frequency_cm-1": 300, "symmetry": "B3u", "allowed_in": "infrared", "gruneisen_parameter": 0.97, "slope_cm-1_per_GPa": 1.8, "kinetic_energy_and_motion": "O 69%, Ti 29%"}, {"frequency_cm-1": 308, "symmetry": "B3u", "allowed_in": "infrared", "gruneisen_parameter": 1.3, "slope_cm-1_per_GPa": 2.4, "kinetic_energy_and_motion": "Ti 48%, O 48%"}, {"frequency_cm-1": 308, "symmetry": "Ag", "allowed_in": "Raman", "gruneisen_parameter": 0.97, "slope_cm-1_per_GPa": 1.8, "kinetic_energy_and_motion": "O 99%"}, {"frequency_cm-1": 312, "symmetry": "B1u", "allowed_in": "infrared", "gruneisen_parameter": 0.39, "slope_cm-1_per_GPa": 0.7, "kinetic_energy_and_motion": "O 95%"}, {"frequency_cm-1": 326, "symmetry": "B3u", "allowed_in": "infrared", "gruneisen_parameter": 1.52, "slope_cm-1_per_GPa": 3.0, "kinetic_energy_and_motion": "O 51%, Ti 46%"}, {"frequency_cm-1": 334, "symmetry": "Au", "allowed_in": "neither Raman nor infrared", "gruneisen_parameter": 1.51, "slope_cm-1_per_GPa": 3.0, "kinetic_energy_and_motion": "Ti 65%, O 35%"}, {"frequency_cm-1": 337, "symmetry": "B1u", "allowed_in": "infrared", "gruneisen_parameter": 1.48, "slope_cm-1_per_GPa": 3.0, "kinetic_energy_and_motion": "Ti 57%, O 42%"}, {"frequency_cm-1": 344, "symmetry": "B2u", "allowed_in": "infrared", "gruneisen_parameter": 1.3, "slope_cm-1_per_GPa": 2.7, "kinetic_energy_and_motion": "O 55%, Ti 45%"}, {"frequency_cm-1": 353, "symmetry": "Au", "allowed_in": "neither Raman nor infrared", "gruneisen_parameter": 1.44, "slope_cm-1_per_GPa": 3.1, "kinetic_energy_and_motion": "Ti 65%, O 34%"}, {"frequency_cm-1": 355, "symmetry": "B2u", "allowed_in": "infrared", "gruneisen_parameter": 1.76, "slope_cm-1_per_GPa": 3.8, "kinetic_energy_and_motion": "Ti 98%; stretches Ti–O"}, {"frequency_cm-1": 368, "symmetry": "B1u", "allowed_in": "infrared", "gruneisen_parameter": 1.12, "slope_cm-1_per_GPa": 2.5, "kinetic_energy_and_motion": "Ti 83%; stretches Ti–O"}, {"frequency_cm-1": 374, "symmetry": "B1u", "allowed_in": "infrared", "gruneisen_parameter": 1.55, "slope_cm-1_per_GPa": 3.5, "kinetic_energy_and_motion": "O 51%, Ti 49%"}, {"frequency_cm-1": 400, "symmetry": "B3g", "allowed_in": "Raman", "gruneisen_parameter": 1.2, "slope_cm-1_per_GPa": 2.9, "kinetic_energy_and_motion": "O 100%"}, {"frequency_cm-1": 411, "symmetry": "B2g", "allowed_in": "Raman", "gruneisen_parameter": 0.57, "slope_cm-1_per_GPa": 1.4, "kinetic_energy_and_motion": "O 99%"}, {"frequency_cm-1": 412, "symmetry": "Ag", "allowed_in": "Raman", "gruneisen_parameter": 1.13, "slope_cm-1_per_GPa": 2.8, "kinetic_energy_and_motion": "O 100%"}, {"frequency_cm-1": 413, "symmetry": "B3u", "allowed_in": "infrared", "gruneisen_parameter": 0.92, "slope_cm-1_per_GPa": 2.3, "kinetic_energy_and_motion": "Ti 55%, O 40%"}, {"frequency_cm-1": 426, "symmetry": "B1u", "allowed_in": "infrared", "gruneisen_parameter": 0.42, "slope_cm-1_per_GPa": 1.1, "kinetic_energy_and_motion": "O 82%, Ti 16%"}, {"frequency_cm-1": 464, "symmetry": "B1g", "allowed_in": "Raman", "gruneisen_parameter": 2.55, "slope_cm-1_per_GPa": 7.2, "kinetic_energy_and_motion": "O 97%; stretches Ti–O"}, {"frequency_cm-1": 465, "symmetry": "B2g", "allowed_in": "Raman", "gruneisen_parameter": 0.72, "slope_cm-1_per_GPa": 2.0, "kinetic_energy_and_motion": "O 100%"}, {"frequency_cm-1": 472, "symmetry": "Ag", "allowed_in": "Raman", "gruneisen_parameter": 2.18, "slope_cm-1_per_GPa": 6.2, "kinetic_energy_and_motion": "O 100%; stretches Ti–O"}, {"frequency_cm-1": 480, "symmetry": "B2u", "allowed_in": "infrared", "gruneisen_parameter": 2.26, "slope_cm-1_per_GPa": 6.6, "kinetic_energy_and_motion": "O 92%; stretches Ti–O"}, {"frequency_cm-1": 483, "symmetry": "B3u", "allowed_in": "infrared", "gruneisen_parameter": 1.75, "slope_cm-1_per_GPa": 5.1, "kinetic_energy_and_motion": "O 84%, Ti 16%; stretches Ti–O"}, {"frequency_cm-1": 493, "symmetry": "Au", "allowed_in": "neither Raman nor infrared", "gruneisen_parameter": 2.65, "slope_cm-1_per_GPa": 7.9, "kinetic_energy_and_motion": "O 90%; stretches Ti–O"}, {"frequency_cm-1": 510, "symmetry": "Au", "allowed_in": "neither Raman nor infrared", "gruneisen_parameter": 2.29, "slope_cm-1_per_GPa": 7.1, "kinetic_energy_and_motion": "O 92%; stretches Ti–O"}, {"frequency_cm-1": 515, "symmetry": "B2u", "allowed_in": "infrared", "gruneisen_parameter": 2.35, "slope_cm-1_per_GPa": 7.3, "kinetic_energy_and_motion": "O 94%; stretches Ti–O"}, {"frequency_cm-1": 517, "symmetry": "B3u", "allowed_in": "infrared", "gruneisen_parameter": 0.99, "slope_cm-1_per_GPa": 3.1, "kinetic_energy_and_motion": "O 78%, Ti 21%; stretches Ti–O"}, {"frequency_cm-1": 525, "symmetry": "B1u", "allowed_in": "infrared", "gruneisen_parameter": 2.08, "slope_cm-1_per_GPa": 6.6, "kinetic_energy_and_motion": "O 93%; stretches Ti–O"}, {"frequency_cm-1": 618, "symmetry": "B1g", "allowed_in": "Raman", "gruneisen_parameter": 1.45, "slope_cm-1_per_GPa": 5.4, "kinetic_energy_and_motion": "O 98%; stretches Ti–O"}, {"frequency_cm-1": 625, "symmetry": "B2g", "allowed_in": "Raman", "gruneisen_parameter": 1.53, "slope_cm-1_per_GPa": 5.8, "kinetic_energy_and_motion": "O 100%; stretches Ti–O"}, {"frequency_cm-1": 655, "symmetry": "B3g", "allowed_in": "Raman", "gruneisen_parameter": 1.41, "slope_cm-1_per_GPa": 5.6, "kinetic_energy_and_motion": "O 100%; stretches Ti–O"}], "bulk_modulus_GPa": 165, "percent_change_of_axes_for_1_percent_of_volume": {"a": 0.53, "b": 0.3, "c": 0.18}}, "measured": ["The measured highest Raman-active phonon that isn't an LO mode is 655 cm⁻¹, at room temperature, by Raman scattering, on an arc-melted bulk sample (Iliev et al., arXiv:physics/0310097, 2003).", "A measured frequency includes anharmonicity, which a harmonic one leaves out, and a mode that the measurement doesn't see can lie higher."], "ground_state": {"method": "r²SCAN+U", "program": "dft", "energy_above_hull_meV_per_atom": 0, "magnetic_order": "antiferromagnetic"}, "notes_on_the_results": {"notes": ["A separate calculation of its harmonic spectrum, by frozen waves, found no imaginary mode at its own wavevectors.", "The remaining notes are on the crystal's structure and ground state.", "The lowest calculated mixture of competing phases rests on the fitted energy of Ti, with which that metal's compounds are usually off by 0.1 eV for each of its atoms, and seldom by over 0.3. Alloys and other metal-rich compounds of Ti are left out in r²SCAN+U, and one of them might lower the mixture."]}, "run_times": {"this_property": ["r²SCAN+U relaxation in a fixed cell, 8 runs (20 atoms, 150 k-points, spin-polarised): from 27 s (2 steps) to 83 s (6 steps) on 16 vCPUs (AMD EPYC), summing to 6.6 min.", "r²SCAN+U finite-difference Γ-point phonons with their ground state, 3 runs (20 atoms, 96 k-points, spin-polarised): 22 to 29 min each on 16 vCPUs (AMD EPYC), summing to 75 min.", "Together these used 22 vCPU-hours."]}}